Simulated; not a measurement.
{"molecule": "SnFCl", "what": "The cross section and rate for the ionisation of chlorofluorotin by electrons, with its polarisability, in the gas", "formula": "ClFSn", "about": "Each species is calculated as one molecule in vacuum, in its lowest form found. Molecules are chosen to fill series, and some have never been made.", "series": ["The ions of MFCl, in the gas", "The ions of SnClX, in the gas", "The ions of SnFX, in the gas", "The ions of SnFₙCl, in the gas", "The ions of SnF₂₋ₙClₙ, in the gas", "The ions of SnFClₙ, in the gas"], "method": {"structure": "The lowest form found of the neutral, a singlet, from starts that the learned potential OrbMol-v2 proposed. It was relaxed in ωB97X-D3(BJ), in PySCF.", "cross_section": "The binary-encounter-Bethe (BEB) model of Kim and Rudd (Phys. Rev. A 50, 3954), a formula with no fitted constant, on the binding and kinetic energies of Hartree–Fock orbitals from PySCF 2.15.1. Those are in def2-TZVP. The level with the largest share (91%) of the orbital that ωB97X-D3(BJ)'s ion lacks is moved to ωB97M-V's vertical ionisation energy, as is any that lies above that, and the others keep Hartree–Fock's energies, which are often too deep. The rates depend strongly on those levels, so they're rougher than the peak. It's the total over all the ions that a collision gives, but leaves out excitation followed by autoionisation. Orbitals of like energies are listed together. Atoms beyond Ne have that basis uncontracted, and SBKJC core potentials, after Huo and Kim (Chem. Phys. Lett. 319, 576). Ionisation from those cores is left out.", "on_G₀W₀'s_levels": "The same sum, on ωB97X-D3(BJ)'s orbitals in that basis, with their binding energies from PySCF's G₀W₀ (density-fitted, by analytic continuation), and with no level moved. Each estimates a band of the photoelectron spectrum, without spin–orbit coupling, though beyond about 20 eV a real band often breaks up into satellites. Levels that DFT puts deeper than 40 eV only keep DFT's energies, and are marked so. A level's make-up is Löwdin's, in the free atoms' orbitals.", "dipole_and_polarisability": "ωB97M-V without its VV10 term, in PySCF, with all electrons in x2c-TZVPPall and diffuse functions. The polarisability is the electronic part alone, from the dipole in small static fields."}, "checks_against_measurements": ["On 13 measured peak cross sections of main-group molecules (etchants, CO2 and halides of Si, Ga, Ge and Sn), BEB on Hartree–Fock's levels is off by a mean of 1.54 Å² (20.6%), and it misses the limits that were set beforehand (20% in values, 50% in their differences, and 85% of those with the right sign). Its mean signed error is -9.8%, and its largest is 3.71 Å². Its differences between related molecules are 38% off, and 10 of the 11 that are clearly not zero have the right sign. On those 13, BEB on G₀W₀'s levels is off by 22.7%, and misses the limits too. On 7 more (alcohols, oxides of nitrogen and C2H2), which are too few to judge, the two are off by 12.5% and 20.6%, or 16.1% and 19.5% with a rough value for SiMe4.", "The rates, and the cross sections away from the peak, aren't checked.", "On 240 measured photoelectron bands up to 20 eV, of 50 small closed-shell molecules with no metal (matched in order), G₀W₀ is off by a mean of 0.24 eV (1.6%) and at most 1.0 eV, which passes the limit of 3% that was set beforehand. On 58 measured first bands of closed shells, many with heavy atoms, G₀W₀ is off by a mean of 0.15 eV (1.3%) and at most 0.5 eV, which passes the limit of 3% that was set beforehand. Radicals' aren't checked.", "On 16 measured polarisabilities (of hydrides, halides, three metallocenes and OsO4), ωB97M-V is off by a mean of 0.31 Å³ (3.6%), which passes the limit of 6% that was set beforehand, as do its trends. It had no case like this one, so this counts as unchecked."], "vertical_ionisation_energy_eV": {"ωB97M-V": 10.63, "PBE0-D3(BJ)": 10.52, "r²SCAN-D4": 10.46, "B2GP-PLYP-D3(BJ)": 10.67, "CCSD(T)": 10.72}, "Hartree–Fock_orbitals_[binding_eV,kinetic_eV,electrons]": [[10.7, 20.0, 2, "moved to the ionisation energy"], [12.5, 22.9, 4], [14.8, 35.6, 2], [16.3, 78.6, 4], [18.4, 53.6, 2], [29.0, 14.2, 2], [41.0, 104.1, 2], [713.9, 1013.5, 2]], "BEB_cross_section_Å²": {"12 eV": 0.202, "15 eV": 1.1, "20 eV": 2.88, "30 eV": 5.3, "50 eV": 7.18, "70 eV": 7.55, "100 eV": 7.32, "200 eV": 5.8, "500 eV": 3.41, "1000 eV": 2.07}, "its_peak": {"eV": 72, "Å²": 7.55}, "BEB_rate_coefficient_for_Maxwellian_electrons_m³_per_s": {"kT = 2 eV": {"value": 1.6e-16, "with_the_methods'_highest_and_lowest_ionisation_energies": [1.5e-16, 1.7e-16]}, "kT = 3 eV": {"value": 1.4e-15, "with_the_methods'_highest_and_lowest_ionisation_energies": [1.4e-15, 1.5e-15]}, "kT = 5 eV": {"value": 1e-14, "with_the_methods'_highest_and_lowest_ionisation_energies": [9.9e-15, 1e-14]}, "kT = 10 eV": {"value": 5.3e-14, "with_the_methods'_highest_and_lowest_ionisation_energies": [5.3e-14, 5.4e-14]}}, "on_G₀W₀'s_levels": {"G₀W₀_levels_[binding_eV,kinetic_eV,electrons,make-up]": [[10.7, 25.5, 2, "35% Sn 5s, 34% Cl 3p"], [11.8, 26.8, 2, "90% Cl 3p"], [11.9, 23.5, 2, "93% Cl 3p"], [13.8, 59.1, 2, "62% F 2p, 23% Cl 3p"], [14.0, 77.5, 2, "93% F 2p"], [14.2, 64.2, 2, "71% F 2p, 20% Cl 3p"], [16.7, 38.2, 2, "40% Sn 5s, 38% F 2p"], [24.5, 14.3, 2, "88% Cl 3s"], [35.0, 104.6, 2, "91% F 2s"], [672.4, 1012.9, 2, "100% F 1s", "DFT's"]], "BEB_cross_section_Å²": {"12 eV": 0.206, "15 eV": 1.31, "20 eV": 3.31, "30 eV": 5.94, "50 eV": 7.97, "70 eV": 8.36, "100 eV": 8.09, "200 eV": 6.4, "500 eV": 3.76, "1000 eV": 2.28}, "its_peak": {"eV": 72, "Å²": 8.36}, "BEB_rate_coefficient_for_Maxwellian_electrons_m³_per_s": {"kT = 2 eV": 1.8e-16, "kT = 3 eV": 1.7e-15, "kT = 5 eV": 1.1e-14, "kT = 10 eV": 6e-14}, "agreement": "Its first level, at 10.68 eV, is within 1% of ωB97M-V's vertical ionisation energy. Its peak is 11% above that on Hartree–Fock's levels, and its rate at kT = 3 eV is 16% above theirs."}, "in_ωB97M-V": {"dipole_moment_D": 3.48, "mean_polarisability_Å³": 7.99}, "atoms_in_ωB97X-D3(BJ)_Å": "Sn 0.000 0.000 0.000; F 1.244 0.129 -1.478; Cl 1.182 -1.634 1.198", "run_times": ["ωB97X-D3(BJ) relaxations of a neutral species, with its vibrations, and its single points in four functionals and with spin–orbit coupling, and its ions at that structure, its Hartree–Fock orbitals and its dipole in small fields, in PySCF (3 atoms): 122 s on 4 vCPUs (AMD EPYC).", "ωB97X-D3(BJ) single points of a neutral and its cation, with the neutral's Hartree–Fock orbitals and G0W0 levels, in PySCF (3 atoms): 31 s on 4 vCPUs (Intel Xeon)."]}